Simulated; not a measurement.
{"formula": "LaAs2", "space_group": "Cmce", "property": "optical response and colour of a metal", "method": {"name": "r²SCAN+rVV10", "program": "dft", "known_error": "In our tests on 21 metals, its reflectance near 633 nm missed the measured one by 4 percentage points in the median, but by 19 to 28 in copper, TiN and AuAl₂, and in an earlier test by 38 in VN."}, "notes": ["The spectrum is that of independent particles, without local fields or spin–orbit coupling. The free electrons' damping isn't calculated, but taken as 0.1 eV. The transitions between bands are smeared by 0.1 eV, and their lifetimes, which would smooth peaks and dips, are left out.", "A reflectance is a flat surface's at normal incidence, and the colour is that of its mirror reflection in daylight. They and ε are means over polarisations. The film is free-standing and has that mean ε, and the sunlight is AM1.5G. The sphere is far smaller than the wavelength, and a value for a range is a mean over photon energy. The dip is the lowest clear local minimum from 390 to 750 nm, and its place is only rough.", "r²SCAN+rVV10 misplaces the f levels of La, so the transitions from or to them are unreliable.", "The lowest plasmon is taken as the first energy at which ε₁ rises through zero with an ε₂ under 2, or under 5 if that zero is sharp. The strongest peak of energy loss can lie far higher. Over 8 eV ε₁ often grazes zero, so the plasmon can be many eV wide, and another zero could have counted. Its energy hasn't been tested against measurement."], "caution": "The crystal's structure or ground state is in some doubt; see the notes after the results.", "values": {"unscreened_plasma_energy_of_free_electrons_eV": 4.69, "least_unscreened_plasma_energy_over_polarisations_eV": 0.78, "polarisation_of_plasmon_and_onset": "along a", "lowest_plasmon_eV": 15.46, "interband_onset_eV": null, "reflectance_percent": {"450 nm": 34, "550 nm": 42, "633 nm": 45, "650 nm": 46}, "permittivity_at_633_nm": {"ε1": 3.3, "ε2": 8.8}, "dip_in_reflectance": {"wavelength_nm": 440, "reflectance_percent": 34}, "interband_ε2": {"0.5 eV": 31, "0.75 eV": 23, "1 eV": 13, "1.25 eV": 8.2, "1.5 eV": 6.8, "2 eV": 8.7, "3 eV": 8.3, "5 eV": 11}, "colour_CIELAB": {"L*": 70, "a*": 2, "b*": 9, "C*": 9}, "sunlight_absorbed_by_an_opaque_piece_percent": 47, "daylight_through_a_10_nm_film_percent": 44, "width_of_hyperbolic_range_eV": 1.43, "absorption_of_a_small_sphere_in_water_um2_per_um3": {"400 to 700 nm": 19, "700 to 1350 nm": 6.3}, "mean_interband_ε2_from_800_to_2500_nm": 15}, "structure": {"cell": {"a": 5.875, "b": 5.718, "c": 17.74}, "sites": [["La", "8f", 0, 0.1251, 0.1109], ["As", "8e", 0.25, 0.3634, 0.25], ["As", "8f", 0, 0.1186, 0.444]], "relaxed_in": "r²SCAN+rVV10", "starting_structure": "a guess, made by putting other elements into another crystal's structure, and relaxing or resizing it with learned potentials"}, "ground_state": {"method": "r²SCAN+rVV10", "program": "dft", "energy_above_hull_meV_per_atom": 65, "magnetic_order": "none"}, "notes_on_the_results": {"notes": ["The free electrons' plasma energy is 4.69 eV (6.2 along a, 5.2 along b and 0.8 along c). The plasmon is given for light polarised along a, where the crystal conducts best. That polarisation's ε₁ first rises through zero at 2.33 eV, but with an ε₂ of 4.6 that is too damped to count as a plasmon. With such a loss a zero counts only if its width is under a fifth of its energy, and this one's width is 0.64 eV. The lowest zero that is sharp, or has little loss, is the plasmon at 15.46 eV.", "Up to 8 eV, the mean ε₂ of the transitions between bands has a local peak of 12 at 3.7 eV. For light polarised along a, the ε₂ of the transitions between bands is already over 1 at 0.3 eV, the lowest energy that is looked at, so no onset is given. A clear window, in which it stays under 1 just above the plasmon, is looked for only where the plasmon lies under 5 eV.", "At 633 nm, by axis, ε is −4.1 + 6.3i along a, 0.55 + 11i along b and 13 + 9.2i along c. Depending on the polarisation, it reflects 53% along a, 43% along b and 38% along c, a contrast of 15 points.", "Between 0.5 and 5 eV, a small sphere of it in water absorbs with its most prominent peak at 2.24 eV, where its cross-section for each volume is 23 μm² per μm³ and ε is −1.3 + 4.8i for the polarisation that absorbs most. By 5 eV that cross-section has risen further, to 45. The sphere's plasmon needs ε₁ near −3.5 and a small ε₂.", "From 0.3 eV, the lowest energy that is looked at, to 1.73 eV the crystal is hyperbolic: ε₁ is negative for one polarisation and positive for another, and in both larger in size than ε₂. The loss matters least at 0.48 eV, where ε is −149 + 63i along a, −106 + 84i along b and 15 + 5.7i along c. Its upper end is set by the negative ε₁, and just beyond it ε is −6.4 + 6.6i along a.", "The remaining notes are on the crystal's structure and ground state.", "The crystal lies 65 meV per atom above another structure of this formula, one from the Materials Project in space group P2_1/c."]}, "run_times": {"this_property": ["r²SCAN+rVV10 single point with independent-particle optics (12 atoms, 192 k-points, 96-point k-mesh for the optics, 217 bands, k·p interpolation between the k-points): 1.9 min on 16 vCPUs (Intel Xeon)."]}}